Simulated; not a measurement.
{"formula": "BaSn2Bi", "space_group": "Cmcm", "property": "orbital make-up of the electronic states", "method": {"name": "r²SCAN+rVV10, with Löwdin's projections of the states", "program": "our DFT code", "known_error": "In our tests on 61 crystals, our DFT code and VASP agreed within 0.05 eV on a centre and 1 point on a share nine times in ten, but another choice of orbitals often changes a share by 10 to 60% of itself, and typically moves a centre by 0.1 eV, or by 0.3 for an early metal's d and 0.7 for a metal's p."}, "notes": ["Our DFT code projects the states on free atoms' orbitals, made orthogonal by Löwdin's method, and our own script averages over energy, so counts and shares are approximate.", "A shell's centre is the mean energy of the middle 80% of its filled states, over all its element's atoms, and its marks are the means around their 10% and 90% points. Its count includes its share of the bonds, so a formally empty shell has one too.", "Energies are from the Fermi level, and states are counted down to −17 eV. A shell may have gaps between its marks, so its centre is a mean and needn't be a level. Weight in a distant band can pull a mark far out, and the centre too.", "Densities of states are of both spins, and are converged to about 5%, except beside narrow peaks and in dips. Those at the Fermi level are averaged over about 0.1 eV, so beside a steep edge they take in its tail.", "The rest of the states lies in shells that aren't named, such as most elements' outer s, or in no orbital, as between the atoms. Most metals' empty p shells aren't projected on, so their neighbours' counts and shares take in part of that weight.", "The empty d shell of Ba is projected on for the shares, and not for the counts.", "The d shell of Ba is wide enough to take in part of the neighbours' states, so its weight at the Fermi level can be too high.", "These states are calculated without spin–orbit coupling, which would split Ba 5p, Bi 6p and Sn 5p."], "values": {"filled_shells": {"Ba 5p": {"electrons_per_atom": 6.0, "centre_eV": -13.62, "lower_mark_eV": -13.8, "upper_mark_eV": -12.7}, "Sn 5s": {"electrons_per_atom": 1.7, "centre_eV": -6.72, "lower_mark_eV": -8.8, "upper_mark_eV": -2.9}, "Sn 5p": {"electrons_per_atom": 2.7, "centre_eV": -2.22, "lower_mark_eV": -7.3, "upper_mark_eV": -0.5}, "Bi 6s": {"electrons_per_atom": 1.8, "centre_eV": -10.6, "lower_mark_eV": -11.8, "upper_mark_eV": -6.1}, "Bi 6p": {"electrons_per_atom": 3.6, "centre_eV": -2.19, "lower_mark_eV": -5.9, "upper_mark_eV": -0.6}}, "states_at_the_fermi_level_per_eV_per_atom": 0.57, "mean_states_per_eV_per_atom_in_ranges_from_the_fermi_level": {"−1.5 to 0 eV": 0.59, "−0.3 to 0 eV": 0.57, "0 to 0.3 eV": 0.53, "0 to 1.5 eV": 0.46}, "shares_at_the_fermi_level_percent": {"Sn 5p": 54, "Bi 6p": 19, "Ba 5d": 15, "Sn 5s": 5, "Bi 6s": 3, "the rest": 4}, "states_at_the_fermi_level_per_eV_per_atom_of_its_element": {"Ba 5d": 0.33, "Sn 5s": 0.058, "Sn 5p": 0.62, "Bi 6s": 0.073, "Bi 6p": 0.45}}, "structure": {"cell": {"a": 7.284, "b": 7.012, "c": 10.25}, "sites": [["Ba", "4a", 0, 0, 0], ["Sn", "8g", 0.2092, 0.3109, 0.25], ["Bi", "4b", 0, 0.5, 0]], "relaxed_in": "r²SCAN+rVV10", "starting_structure": "a calculated one from the Alexandria database"}, "ground_state": {"method": "r²SCAN+rVV10", "program": "our DFT code", "energy_above_hull_meV_per_atom": 113, "magnetic_order": "none"}, "notes_on_the_results": {"notes": ["Within 1.5 eV of the Fermi level the density of states, per eV and atom and averaged over about 0.1 eV, is highest (0.92) at the lower end of that range. Within 1.5 eV of the Fermi level it is lowest (0.32) at +1.25 eV.", "The remaining notes are on the crystal's structure and ground state.", "Another structure of this formula, one from the Materials Project in space group Cm, lies 79 meV per atom below the crystal."]}, "run_times": {"this_property": ["Our DFT code, r²SCAN+rVV10 single point with density of states, 2 runs (8 atoms, 196 k-points, 1,183-point k-mesh for the density of states): 27 to 45 s each on 16 vCPUs (Intel Xeon).", "Of these, the runs added for the analysis of the shells (methods run: r²SCAN+rVV10) used 7.2 vCPU-minutes.", "Of these, the runs added for the analysis of the Fermi level (methods run: r²SCAN+rVV10) used 12 vCPU-minutes.", "A calculation may also rest on runs that weren't added for it."]}}